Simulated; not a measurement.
{"formula": "In2NpSbO8", "space_group": "Cmmm", "property": "Mössbauer parameters", "of": {"nucleus": "121Sb"}, "method": {"name": "r²SCAN", "program": "dft", "known_error": "In our tests its isomer shifts missed 16 measured ones by 0.5 mm/s on average, and its quadrupole couplings missed 83 measured ones of various elements, three of them Sb's, by 10% in the median."}, "notes": ["The parameters are for atoms at rest. Velocities are for the γ ray of 37.13 keV. The coupling is eQVzz, for the ground level's tabulated quadrupole moment Q of −543 mb (Stone, IAEA, INDC(NDS)-0833, 2021).", "The hyperfine field rests on the calculated magnetic order, leaves out its orbital and dipolar parts, and isn't given as a value. At Sb in Pd₂MnSb it was 15% too large (Phys. Rev. C 13, OSTI 7362589).", "The isomer shift is against InSb, from the density at the nucleus by a straight line that is fitted to the measured shifts of 16 sites. In our tests that line put InSb itself at +0.47 mm/s, and not at zero. How well it ranks similar crystals hasn't been tested.", "Spin–orbit coupling is left out, which can move the gradients at and beside In, Np and Sb. In our tests it moved some heavy elements' by next to nothing, and Bi's in Bi₂Se₃ by over half.", "The gradients are those of the magnetic state, whose order, uneven filling of the orbitals or slight distortion can give a site a gradient or an asymmetry that the structure's symmetry forbids.", "The remaining notes are on the crystal's structure and ground state.", "A partly filled 5f shell has several states in r²SCAN, and a calculation can end in one that is up to 0.1 eV per atom above the lowest, with another gap and another ranking of the magnetic orders.", "The ground state's moments on neptunium are the spins alone, without the orbital moments that spin–orbit coupling brings. The real moments on neptunium, and their order, may be quite different, or they may vanish.", "r²SCAN puts the filled 5f levels of neptunium too high and the empty ones too low, so the real gap may be much wider than r²SCAN's, as it was by 1.5 to 2 eV in our tests of three dioxides.", "With spin–orbit coupling a gap in r²SCAN is usually too narrow, so it needn't be nearer the real one than the gap without.", "r²SCAN can choose the wrong magnetic order, or give one to a crystal that really has none."], "structure": {"cell": {"a": 6.723, "b": 6.865, "c": 6.757}, "sites": [["In", "4k", 0, 0, 0.2624], ["Np", "2b", 0.5, 0, 0], ["Sb", "2c", 0.5, 0, 0.5], ["O", "4g", 0.1973, 0, 0], ["O", "4h", 0.2088, 0, 0.5], ["O", "8n", 0, 0.3136, 0.2695]], "relaxed_in": "r²SCAN", "starting_structure": "a calculated one from the Alexandria database"}, "values": {"sites": {"Sb": {"isomer_shift_mm_per_s": 8.01, "quadrupole_coupling_mm_per_s": 3.8, "Vzz_1e21_V_per_m2": -8.66, "asymmetry": 0.67, "Vzz_axis": "along a (towards a neighbouring O)", "contact_hyperfine_field_T": null}}}, "ground_state": {"method": "r²SCAN", "program": "dft", "energy_above_hull_meV_per_atom": 37, "magnetic_order": "antiferromagnetic"}, "notes_on_the_results": {"notes": ["At Sb the calculation gives a contact hyperfine field of zero.", "By Löwdin's projections, Sb's valence shell holds 0.98 s and 1.71 p electrons, of which the p orbital along the axis of Vzz holds 0.58 electrons, and the two across it 0.57 each on average. These counts move charge from anions to cations, so they compare only between sites with like neighbours, and to about 0.03 electron. In our tests an imbalance of under 0.2 electron followed the gradient poorly. In a few test crystals an s electron was worth about −19 mm/s of shift, and a p electron +1."]}, "run_times": {"this_property": ["r²SCAN single point with electric field gradients (24 atoms, 128 k-points, spin-polarised): 40 s on 16 vCPUs (Intel Xeon).", "r²SCAN single point (24 atoms, 128 k-points, spin-polarised): 37 s on 16 vCPUs (Intel Xeon).", "Together these used 21 vCPU-minutes."]}}